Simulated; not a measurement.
{"formula": "Mn2CrAl", "space_group": "P4/mmm", "property": "electric field gradients and quadrupole couplings", "method": {"name": "r²SCAN", "program": "dft", "known_error": "In our tests on 74 crystals, none a known magnet or with a U, 83 quadrupole couplings lay typically 10% from the measured ones, but small ones can be far off, and in four salts with nearly degenerate d orbitals Fe's Mössbauer splittings were mostly 1.6 to 3 times too large."}, "notes": ["The gradients are for atoms at rest. Vzz is the tensor's principal value of largest size. A coupling is the size of eQVzz/h, for the isotope's tabulated quadrupole moment Q (Stone, IAEA, INDC(NDS)-0833, 2021).", "The gradients are those of the magnetic state, whose order, uneven filling of the orbitals or slight distortion can give a site a gradient or an asymmetry that the structure's symmetry forbids. Where it makes a site's atoms differ, the largest is given. An NQR line leaves out the hyperfine field of that order, which would split it.", "The remaining notes are on the crystal's structure and ground state.", "r²SCAN puts the magnetic metals Cr, Fe and Co too low in energy beside many of their compounds, so one that has been made can seem unstable, most of all where that element is among its competing phases.", "r²SCAN can give a metal moments that are too large, or that the real one lacks, and can choose the wrong order.", "r²SCAN's large moments on Mn made several metals' volumes over 5% too large in our tests."], "caution": "Some of these results are doubtful; see the notes after them.", "values": {"sites": {"Mn": {"Vzz_1e21_V_per_m2": -1.41, "asymmetry": 0.0, "isotope": "55Mn", "quadrupole_coupling_size_MHz": 11.2, "highest_NQR_line_MHz": 3.37}, "Cr": {"Vzz_1e21_V_per_m2": -0.88, "asymmetry": 0.0, "isotope": "53Cr", "quadrupole_coupling_size_MHz": 3.17, "highest_NQR_line_MHz": 1.59}, "Al": {"Vzz_1e21_V_per_m2": -0.94, "asymmetry": 0.0, "Vzz_axis": "along c (towards a neighbouring Cr)", "isotope": "27Al", "quadrupole_coupling_size_MHz": 3.32, "highest_NQR_line_MHz": 0.997}}}, "structure": {"cell": {"a": 3.101, "c": 5.954}, "sites": [["Mn", "2g", 0, 0, 0.243], ["Cr", "1c", 0.5, 0.5, 0], ["Al", "1d", 0.5, 0.5, 0.5]], "relaxed_in": "r²SCAN", "starting_structure": "a calculated one from the Open Quantum Materials Database"}, "ground_state": {"method": "r²SCAN", "program": "dft", "energy_above_hull_meV_per_atom": 46, "magnetic_order": "ferrimagnetic"}, "notes_on_the_results": {"notes": ["By Löwdin's projections, Al's p orbital along the axis of Vzz holds 1.05 electrons, and the two across it 0.88 each on average. These counts move charge from anions to cations, so they compare only between sites with like neighbours, and to about 0.03 electron. In our tests an imbalance of under 0.2 electron followed the gradient poorly.", "At Mn and Cr, a coarser mesh of k-points may change the gradient by up to a quarter, or by 0.04 × 10²¹ V/m² where it is small.", "The remaining notes are on the crystal's structure and ground state.", "The crystal lies 46 meV per atom above another structure of this formula, one from the Materials Project in space group Fm-3m."]}, "run_times": {"this_property": ["r²SCAN single point with electric field gradients, 2 runs (4 atoms, spin-polarised): 24 s (6,760 k-points) and 48 s (16,848 k-points) on 16 vCPUs (AMD EPYC).", "r²SCAN single point (4 atoms, 3,600 k-points, spin-polarised): 64 s on 4 vCPUs (AMD EPYC).", "Together these used 23 vCPU-minutes."]}}